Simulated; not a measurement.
{"material": "Be on BP(110)", "family": "semiconductors under one contact", "design": {"semiconductor": "BP", "face": "(110)", "contact": "Be"}, "name": "Be on BP(110)", "semiconductor": "BP", "semiconductor_face": "(110)", "contact": "Be", "contact_structure": "hcp", "contact_space_group": "P6_3/mmc", "spin": "none, so any magnetic order is left out", "terminating_element": null, "segregated_element": null, "method": "Periodic cells of alternating semiconductor and contact, each with two interfaces and its own orientation of the contact, which takes the strain. The learned potential PET-MAD chose each cell's endings and arrangement. Our DFT code then relaxed all but the semiconductor's middle in r²SCAN (PAW, 480 eV). A barrier joins r²SCAN's Fermi level to the bulk's HSE06 band edges through the electrostatic potential in that middle, with spin–orbit coupling in the valence edge. It and the interface energy are means of the cell's two interfaces. The interface energy is against the bulk semiconductor and the strained contact, whose strain energy is the learned potential's, at the chemical potentials given, which are in the middle of any range that is left free, and against the pure element for any added atoms. That with no reservoir has each cell at the potentials that favour it least, of those that the two crystals allow. A relaxation has settled once its forces are under 0.12 eV/Å and the next step promises under 0.03 eV, or once they are under 0.35 eV/Å and two steps have gained under 0.03 eV.", "check_against_measurements": {"summary": "The calculated electron barriers were compared with 84 published values, for cleanly laid metals and a few silicides on 16 semiconductors, and their difference between two semiconductors under one contact was 0.42 eV off (root mean square), or 0.38 eV without two partly finished cases. Diamond, SiC, GaN and ZnO were then set aside, as their barriers had been 0.6 to 1.2 eV off in separate checks of changing the contact, and on the other eleven it was 0.30 eV off, against 0.58 eV for predicting none, with barriers that were 0.16 eV too low on average, and nearly 0.4 eV on ZnS, ZnTe and CdTe. The difference between two contacts on one III–V crystal was worse than predicting none, and so was that between two nitrides or other such compounds on Si or Ge. On Ge, counting a later comparison, six of the seven contacts that were calculated under 0.35 eV measure 0.49 to 0.60. The ordered alloys, InAs, GaSb, AlSb, AlP, BP, BAs, BeTe, CdSe, the polar faces of CdS, compound contacts on any of these but Si and Ge, hole barriers, interface energies and the effect of changing the face are unchecked.", "properties": {"electron barrier": {"bar": "missed, with an error in a change of 0.42 eV, against a bar of 0.40 and 1.50 for predicting no change, once two partly finished cases are counted", "least_change_taken_as_resolved": "0.45 eV"}}, "failed": {"a barrier's change between two contacts on one III–V crystal": "an error in a change of 0.22 eV, against a bar of 0.40 and 0.17 for predicting no change", "a barrier's change between two nitrides or other such compounds on Si or Ge": "an error in a change of 0.36 eV, against a bar of 0.40 and 0.26 for predicting no change"}}, "notes": ["every interface is clean and at 0 K; the search lets the outer 3 to 4 Å of each crystal mix, which for a reactive metal can take up most or all of the contact, as that may be only 11 Å thick", "the search is short and can miss the lowest arrangement, and the barriers have no image lowering or band bending", "the k-mesh is shifted to leave out the zone's centre, so states at a band's very edge aren't sampled; a negative barrier means that the Fermi level lies in the band, and its size is rough", "VASP supplied the band edges' small steps from the k-mesh to the true extrema, and the spin–orbit shift"], "caution": "Some of these results are doubtful; see the notes after them.", "electron_barrier_eV": 1.42, "hole_barrier_eV": 0.53, "hse06_band_gap_eV": 1.95, "interface_energy_J_per_m2": 2.22, "interface_energy_with_no_reservoir_J_per_m2": 2.36, "values_are": "means over the cells", "cells_without_a_result": 0, "barrier_standard_error_eV": 0.1, "barrier_standard_error_is": "from the 0.14 eV by which such a contact's cells usually scatter", "chemical_potentials_against_the_elements_eV": {"B": -0.48, "P": -0.48, "Be": 0.0}, "cells": [{"contact_face": "(10-11)", "contact_strains_percent": [4.9, 0.3], "area_angstrom2": 58.1, "formula": "B54Be96P56", "electron_barrier_eV": 1.37, "hole_barrier_eV": 0.58, "interface_energy_J_per_m2": 2.02, "rough_electron_barriers_at_the_semiconductors_upper_and_lower_faces_from_the_field_in_its_middle_eV": [1.43, 1.3], "k_mesh": [6, 4, 1], "largest_force_eV_per_angstrom": 0.08, "relaxation_settled": true, "thickest_mixed_layer_angstrom": 0.0, "contact_atoms": 96, "contact_atoms_over_3.6_angstrom_from_the_semiconductors": 66, "structure_from_the_learned_potential": {"lattice_angstrom": [[3.205, 4.532, 0.0], [-9.614, 4.532, 0.0], [4.392, 0.008, 36.321]], "species": ["Be", "Be", "Be", "Be", "Be", "Be", "Be", "Be", "Be", "Be", "Be", "Be", "Be", "Be", "Be", "Be", "Be", "Be", "Be", "Be", "Be", "Be", "Be", "Be", "P", "B", "P", "B", "B", "P", "P", "P", "P", "P", "B", "B", "P", "B", "B", "B", "B", "P", "B", "B", "P", "P", "P", "P", "B", "P", "P", "B", "P", "B", "B", "B", "P", "B", "P", "B", "P", "B", "P", "B", "P", "B", "P", "B", "P", "B", "P", "B", "P", "B", "P", "B", "P", "B", "P", "B", "P", "B", "P", "B", "P", "B", "P", "B", "P", "B", "P", "B", "P", "B", "P", "B", "P", "B", "P", "B", "P", "B", "P", "B", "P", "B", "P", "B", "P", "B", "P", "B", "P", "B", "P", "B", "P", "B", "P", "B", "B", "B", "B", "P", "P", "P", "P", "P", "B", "B", "P", "P", "P", "B", "Be", "Be", "Be", "Be", "Be", "Be", "Be", "Be", "Be", "Be", "Be", "Be", "Be", "Be", "Be", "Be", "Be", "Be", "Be", "Be", "Be", "Be", "Be", "Be", "Be", "Be", "Be", "Be", "Be", "Be", "Be", "Be", "Be", "Be", "Be", "Be", "Be", "Be", "Be", "Be", "Be", "Be", "Be", "Be", "Be", "Be", "Be", "Be", "Be", "Be", "Be", "Be", "Be", "Be", "Be", "Be", "Be", "Be", "Be", "Be", "Be", "Be", "Be", "Be", "Be", "Be", "Be", "Be", "Be", "Be", "Be", "Be"], "cartesian_positions_angstrom": [[-5.055, 7.384, -15.656], [0.258, 2.84, -15.639], [-8.808, 5.158, -15.636], [-4.049, 2.845, -15.594], [-0.298, 5.126, -15.587], [-4.558, 5.063, -15.578], [1.821, 4.471, -15.383], [-7.167, 6.744, -15.379], [-2.449, 4.482, -15.323], [-2.958, 6.722, -15.289], [-6.704, 4.505, -15.282], [-1.978, 2.213, -15.272], [-0.464, 1.449, -14.026], [-6.246, 8.41, -14.02], [-0.918, 3.681, -13.958], [-5.682, 6.024, -13.9], [-1.47, 5.925, -13.879], [1.358, 3.04, -13.742], [-5.18, 3.569, -13.739], [-4.212, 7.629, -13.721], [-7.922, 5.478, -13.661], [0.722, 5.167, -13.614], [-3.667, 5.237, -13.526], [-1.646, 2.317, -12.274], [-3.321, 3.589, -12.124], [-4.79, 2.268, -12.061], [0.128, 3.532, -12.061], [-4.804, 6.688, -12.038], [-7.978, 6.719, -12.017], [-6.38, 7.852, -11.984], [-6.411, 3.328, -11.903], [-1.575, 5.676, -10.468], [-1.576, 1.175, -10.45], [-8.033, 5.648, -10.429], [-3.197, 4.551, -10.421], [3.198, 4.529, -10.418], [-4.798, 5.643, -10.415], [0.042, 4.59, -10.399], [-6.423, 4.55, -10.388], [-4.793, 2.27, -8.839], [-1.581, 2.278, -8.823], [-3.187, 3.402, -8.834], [1.599, 2.266, -8.823], [-4.812, 6.8, -8.819], [0.011, 3.412, -8.826], [-6.412, 7.928, -8.818], [-6.407, 3.394, -8.804], [-1.595, 5.668, -7.228], [-3.197, 4.532, -7.222], [-1.594, 1.142, -7.22], [-8.011, 5.663, -7.219], [0.01, 4.54, -7.219], [-4.804, 5.661, -7.218], [-0.0, 0.0, -7.213], [-6.407, 4.531, -7.206], [-4.805, 6.797, -5.612], [-6.407, 3.398, -5.608], [-4.803, 2.267, -5.615], [-3.2, 3.401, -5.615], [-8.011, 6.797, -5.612], [-6.408, 7.931, -5.612], [-1.598, 2.268, -5.611], [0.004, 3.404, -5.614], [-6.409, 4.532, -4.006], [-4.807, 5.665, -4.006], [-3.205, 4.532, -4.006], [-1.602, 5.665, -4.006], [-9.614, 4.532, -4.006], [-8.012, 5.665, -4.006], [0.0, 4.532, -4.006], [-1.602, 1.133, -4.006], [-4.807, 6.798, -2.403], [-6.409, 3.399, -2.403], [-4.807, 2.266, -2.403], [-3.205, 3.399, -2.403], [-8.012, 6.798, -2.403], [-6.409, 7.931, -2.403], [-1.602, 2.266, -2.403], [0.0, 3.399, -2.403], [-6.409, 4.532, -0.801], [-4.807, 5.665, -0.801], [-3.205, 4.532, -0.801], [-1.602, 5.665, -0.801], [-6.409, 9.064, -0.801], [-8.012, 5.665, -0.801], [0.0, 4.532, -0.801], [-1.602, 1.133, -0.801], [-4.807, 6.798, 0.801], [-6.409, 3.399, 0.801], [-4.807, 2.266, 0.801], [-3.205, 3.399, 0.801], [-8.012, 6.798, 0.801], [-6.409, 7.931, 0.801], [-1.602, 2.266, 0.801], [0.0, 3.399, 0.801], [-6.409, 4.532, 2.403], [-4.807, 5.665, 2.403], [-3.205, 4.532, 2.403], [-1.602, 5.665, 2.403], [-9.614, 4.532, 2.403], [-8.012, 5.665, 2.403], [0.0, 4.532, 2.403], [-1.602, 1.133, 2.403], [-4.807, 6.798, 4.006], [-6.409, 3.399, 4.006], [-4.807, 2.266, 4.006], [-3.205, 3.399, 4.006], [-8.012, 6.798, 4.006], [-6.409, 7.931, 4.006], [-1.602, 2.266, 4.006], [0.0, 3.399, 4.006], [-6.393, 4.54, 5.61], [-4.81, 5.69, 5.622], [-3.221, 4.537, 5.609], [-1.607, 5.653, 5.615], [-9.622, 4.52, 5.631], [-8.009, 5.648, 5.616], [-0.001, 4.526, 5.608], [-1.606, 1.124, 5.587], [-1.609, 2.3, 7.13], [-4.796, 6.876, 7.201], [-4.824, 2.257, 7.208], [1.582, 2.234, 7.214], [-3.231, 3.381, 7.21], [0.012, 3.373, 7.21], [-6.378, 3.444, 7.242], [-6.444, 7.92, 7.274], [-1.691, 1.189, 8.728], [-3.203, 4.504, 8.762], [0.038, 4.454, 8.802], [-1.544, 5.561, 8.821], [-4.566, 5.863, 8.856], [-8.142, 5.675, 8.878], [3.085, 4.523, 8.889], [-6.33, 4.569, 9.133], [1.574, 4.325, 10.381], [-3.36, 7.121, 10.414], [-2.1, 2.281, 10.483], [-4.658, 3.917, 10.553], [-2.574, 4.468, 10.557], [-7.455, 6.636, 10.582], [0.074, 1.543, 10.697], [-0.464, 3.829, 10.696], [-5.918, 8.33, 10.734], [-5.292, 6.183, 10.808], [-1.152, 6.179, 10.816], [0.448, 5.369, 12.137], [-3.836, 5.36, 12.144], [-3.328, 3.078, 12.146], [1.002, 3.064, 12.173], [-8.164, 5.331, 12.231], [-4.423, 7.622, 12.23], [-6.015, 4.716, 12.351], [-1.152, 2.466, 12.412], [-2.295, 7.029, 12.43], [2.554, 4.738, 12.442], [-6.549, 6.931, 12.455], [-1.704, 4.732, 12.448], [-5.559, 8.473, 13.888], [0.31, 1.68, 13.89], [-0.206, 3.958, 13.844], [-0.76, 6.23, 13.855], [-4.493, 3.959, 13.864], [-5.029, 6.214, 13.869], [1.887, 3.308, 14.187], [-1.845, 1.051, 14.151], [-2.371, 3.327, 14.146], [-2.924, 5.592, 14.161], [-6.652, 3.335, 14.157], [-7.193, 5.571, 14.182], [-0.345, 0.27, 15.579], [-0.876, 2.539, 15.566], [-1.406, 4.812, 15.567], [-5.149, 2.545, 15.568], [-5.677, 4.808, 15.573], [-6.221, 7.071, 15.596], [0.701, 4.179, 15.871], [-3.036, 1.912, 15.865], [-3.563, 4.18, 15.866], [-4.108, 6.442, 15.886], [-7.84, 4.177, 15.886], [1.231, 1.907, 15.892], [-1.533, 1.13, 17.282], [-2.062, 3.398, 17.28], [-2.593, 5.66, 17.279], [-6.335, 3.395, 17.278], [-6.872, 5.668, 17.287], [2.198, 3.401, 17.292], [-0.485, 5.029, 17.579], [-4.22, 2.768, 17.578], [-4.758, 5.035, 17.584], [-5.303, 7.312, 17.596], [-9.035, 5.034, 17.581], [0.037, 2.763, 17.59], [-2.704, 1.981, 18.982], [-3.247, 4.261, 18.989], [-3.776, 6.53, 18.972], [-7.53, 4.259, 18.98], [-8.067, 6.521, 19.005], [0.999, 4.248, 19.016], [-1.65, 5.876, 19.287], [-5.406, 3.626, 19.281], [-5.961, 5.903, 19.312], [-6.508, 8.174, 19.298], [-0.617, 1.348, 19.304], [-1.151, 3.622, 19.294]]}, "structure_relaxed_in_r2scan": {"lattice_angstrom": [[3.205, 4.532, 0.0], [-9.614, 4.532, 0.0], [4.381, -0.01, 36.343]], "species": ["Be", "Be", "Be", "Be", "Be", "Be", "Be", "Be", "Be", "Be", "Be", "Be", "Be", "Be", "Be", "Be", "Be", "Be", "Be", "Be", "Be", "Be", "Be", "Be", "P", "B", "P", "B", "B", "P", "P", "P", "P", "P", "B", "B", "P", "B", "B", "B", "B", "P", "B", "B", "P", "P", "P", "P", "B", "P", "P", "B", "P", "B", "B", "B", "P", "B", "P", "B", "P", "B", "P", "B", "P", "B", "P", "B", "P", "B", "P", "B", "P", "B", "P", "B", "P", "B", "P", "B", "P", "B", "P", "B", "P", "B", "P", "B", "P", "B", "P", "B", "P", "B", "P", "B", "P", "B", "P", "B", "P", "B", "P", "B", "P", "B", "P", "B", "P", "B", "P", "B", "P", "B", "P", "B", "P", "B", "P", "B", "B", "B", "B", "P", "P", "P", "P", "P", "B", "B", "P", "P", "P", "B", "Be", "Be", "Be", "Be", "Be", "Be", "Be", "Be", "Be", "Be", "Be", "Be", "Be", "Be", "Be", "Be", "Be", "Be", "Be", "Be", "Be", "Be", "Be", "Be", "Be", "Be", "Be", "Be", "Be", "Be", "Be", "Be", "Be", "Be", "Be", "Be", "Be", "Be", "Be", "Be", "Be", "Be", "Be", "Be", "Be", "Be", "Be", "Be", "Be", "Be", "Be", "Be", "Be", "Be", "Be", "Be", "Be", "Be", "Be", "Be", "Be", "Be", "Be", "Be", "Be", "Be", "Be", "Be", "Be", "Be", "Be", "Be"], "cartesian_positions_angstrom": [[-5.056, 7.395, -15.663], [0.23, 2.839, -15.616], [-8.819, 5.151, -15.649], [-4.055, 2.843, -15.599], [-0.313, 5.142, -15.582], [-4.577, 5.043, -15.563], [1.804, 4.485, -15.38], [-7.154, 6.747, -15.378], [-2.454, 4.496, -15.328], [-2.977, 6.718, -15.276], [-6.705, 4.485, -15.296], [-2.0, 2.207, -15.257], [-0.471, 1.454, -14.028], [-6.26, 8.413, -14.015], [-0.938, 3.688, -13.918], [-5.679, 6.004, -13.907], [-1.508, 5.92, -13.865], [1.358, 3.015, -13.728], [-5.203, 3.542, -13.733], [-4.222, 7.622, -13.718], [-7.931, 5.481, -13.655], [0.703, 5.167, -13.604], [-3.678, 5.195, -13.538], [-1.649, 2.311, -12.255], [-3.315, 3.575, -12.085], [-4.783, 2.276, -12.05], [0.125, 3.518, -12.023], [-4.808, 6.685, -12.023], [-7.972, 6.739, -12.003], [-6.378, 7.844, -11.961], [-6.422, 3.309, -11.884], [-1.58, 5.681, -10.451], [-1.573, 1.168, -10.445], [-8.029, 5.645, -10.416], [-3.191, 4.555, -10.401], [3.204, 4.529, -10.413], [-4.803, 5.63, -10.394], [0.032, 4.592, -10.39], [-6.422, 4.539, -10.381], [-4.789, 2.273, -8.833], [-1.58, 2.275, -8.82], [-3.183, 3.404, -8.821], [1.6, 2.266, -8.823], [-4.814, 6.796, -8.816], [0.009, 3.411, -8.817], [-6.41, 7.931, -8.816], [-6.409, 3.392, -8.8], [-1.591, 5.671, -7.224], [-3.193, 4.533, -7.217], [-1.593, 1.143, -7.217], [-8.012, 5.665, -7.215], [0.011, 4.539, -7.214], [-4.802, 5.659, -7.214], [-0.001, -0.001, -7.213], [-6.409, 4.53, -7.205], [-4.806, 6.794, -5.611], [-6.407, 3.397, -5.606], [-4.803, 2.265, -5.613], [-3.2, 3.402, -5.612], [-8.01, 6.798, -5.611], [-6.405, 7.932, -5.609], [-1.599, 2.266, -5.61], [0.004, 3.402, -5.611], [-6.409, 4.532, -4.006], [-4.807, 5.665, -4.006], [-3.205, 4.532, -4.006], [-1.602, 5.665, -4.006], [-9.614, 4.532, -4.006], [-8.012, 5.665, -4.006], [0.0, 4.532, -4.006], [-1.602, 1.133, -4.006], [-4.807, 6.798, -2.403], [-6.409, 3.399, -2.403], [-4.807, 2.266, -2.403], [-3.205, 3.399, -2.403], [-8.012, 6.798, -2.403], [-6.409, 7.931, -2.403], [-1.602, 2.266, -2.403], [0.0, 3.399, -2.403], [-6.409, 4.532, -0.801], [-4.807, 5.665, -0.801], [-3.205, 4.532, -0.801], [-1.602, 5.665, -0.801], [-6.409, 9.064, -0.801], [-8.012, 5.665, -0.801], [0.0, 4.532, -0.801], [-1.602, 1.133, -0.801], [-4.807, 6.798, 0.801], [-6.409, 3.399, 0.801], [-4.807, 2.266, 0.801], [-3.205, 3.399, 0.801], [-8.012, 6.798, 0.801], [-6.409, 7.931, 0.801], [-1.602, 2.266, 0.801], [0.0, 3.399, 0.801], [-6.409, 4.532, 2.403], [-4.807, 5.665, 2.403], [-3.205, 4.532, 2.403], [-1.602, 5.665, 2.403], [-9.614, 4.532, 2.403], [-8.012, 5.665, 2.403], [0.0, 4.532, 2.403], [-1.602, 1.133, 2.403], [-4.807, 6.798, 4.006], [-6.409, 3.399, 4.006], [-4.807, 2.266, 4.006], [-3.205, 3.399, 4.006], [-8.012, 6.798, 4.006], [-6.409, 7.931, 4.006], [-1.602, 2.266, 4.006], [0.0, 3.399, 4.006], [-6.382, 4.549, 5.601], [-4.803, 5.698, 5.611], [-3.212, 4.545, 5.607], [-1.596, 5.658, 5.616], [-9.62, 4.527, 5.626], [-8.0, 5.652, 5.615], [0.001, 4.52, 5.606], [-1.607, 1.125, 5.588], [-1.613, 2.296, 7.134], [-4.784, 6.902, 7.182], [-4.806, 2.265, 7.205], [1.598, 2.242, 7.211], [-3.219, 3.403, 7.207], [0.008, 3.361, 7.196], [-6.36, 3.447, 7.217], [-6.437, 7.938, 7.26], [-1.702, 1.163, 8.708], [-3.21, 4.536, 8.767], [0.027, 4.441, 8.786], [-1.529, 5.57, 8.803], [-4.581, 5.886, 8.805], [-8.114, 5.671, 8.863], [3.107, 4.542, 8.884], [-6.287, 4.585, 9.078], [1.574, 4.308, 10.358], [-3.378, 7.25, 10.396], [-2.077, 2.237, 10.502], [-4.653, 3.9, 10.539], [-2.565, 4.411, 10.546], [-7.449, 6.561, 10.61], [0.094, 1.526, 10.697], [-0.462, 3.789, 10.672], [-5.974, 8.31, 10.744], [-5.263, 6.212, 10.774], [-1.149, 6.175, 10.816], [0.446, 5.336, 12.124], [-3.82, 5.368, 12.114], [-3.345, 3.067, 12.141], [1.0, 3.058, 12.15], [-8.185, 5.322, 12.235], [-4.427, 7.618, 12.226], [-6.033, 4.724, 12.291], [-1.151, 2.457, 12.42], [-2.296, 7.048, 12.412], [2.54, 4.728, 12.463], [-6.546, 6.942, 12.435], [-1.709, 4.726, 12.44], [-5.559, 8.474, 13.879], [0.302, 1.663, 13.887], [-0.21, 3.953, 13.843], [-0.75, 6.23, 13.837], [-4.51, 3.966, 13.859], [-5.027, 6.216, 13.856], [1.876, 3.305, 14.188], [-1.852, 1.047, 14.162], [-2.384, 3.326, 14.144], [-2.936, 5.597, 14.164], [-6.66, 3.329, 14.158], [-7.196, 5.571, 14.183], [-0.353, 0.27, 15.58], [-0.881, 2.538, 15.57], [-1.417, 4.81, 15.576], [-5.148, 2.557, 15.56], [-5.68, 4.801, 15.563], [-6.231, 7.058, 15.601], [0.692, 4.176, 15.871], [-3.044, 1.904, 15.873], [-3.574, 4.17, 15.86], [-4.104, 6.435, 15.881], [-7.852, 4.179, 15.89], [1.226, 1.912, 15.893], [-1.551, 1.128, 17.29], [-2.07, 3.396, 17.291], [-2.6, 5.647, 17.272], [-6.354, 3.385, 17.293], [-6.878, 5.667, 17.291], [2.195, 3.393, 17.293], [-0.494, 5.015, 17.582], [-4.229, 2.755, 17.585], [-4.766, 5.03, 17.595], [-5.309, 7.301, 17.599], [-9.042, 5.024, 17.588], [0.033, 2.768, 17.594], [-2.713, 1.965, 18.987], [-3.262, 4.243, 18.999], [-3.781, 6.525, 18.978], [-7.542, 4.235, 18.988], [-8.09, 6.514, 19.028], [0.994, 4.252, 19.013], [-1.673, 5.86, 19.304], [-5.42, 3.619, 19.29], [-5.973, 5.898, 19.328], [-6.523, 8.178, 19.307], [-0.634, 1.33, 19.32], [-1.152, 3.61, 19.296]]}}, {"contact_face": "(10-10)", "contact_strains_percent": [2.5, -2.4], "area_angstrom2": 72.6, "formula": "B63Be113P66", "electron_barrier_eV": 1.46, "hole_barrier_eV": 0.48, "interface_energy_J_per_m2": 2.41, "rough_electron_barriers_at_the_semiconductors_upper_and_lower_faces_from_the_field_in_its_middle_eV": [1.58, 1.35], "k_mesh": [4, 4, 1], "largest_force_eV_per_angstrom": 0.034, "relaxation_settled": true, "thickest_mixed_layer_angstrom": 1.3, "contact_atoms": 113, "contact_atoms_over_3.6_angstrom_from_the_semiconductors": 69, "structure_from_the_learned_potential": {"lattice_angstrom": [[-6.409, 4.532, 0.0], [-3.205, -9.064, 0.0], [0.506, 5.07, 34.158]], "species": ["Be", "Be", "Be", "Be", "Be", "Be", "Be", "Be", "Be", "Be", "Be", "Be", "Be", "Be", "Be", "Be", "Be", "Be", "Be", "Be", "Be", "Be", "Be", "Be", "Be", "Be", "Be", "Be", "Be", "Be", "Be", "P", "P", "P", "B", "B", "P", "B", "B", "P", "P", "B", "P", "P", "P", "B", "P", "B", "B", "B", "B", "P", "P", "B", "B", "B", "B", "P", "P", "P", "B", "P", "B", "P", "B", "P", "B", "P", "B", "P", "B", "P", "B", "P", "B", "P", "B", "P", "B", "P", "B", "P", "B", "P", "B", "P", "B", "P", "B", "P", "B", "P", "B", "P", "B", "P", "B", "P", "B", "P", "B", "P", "B", "P", "B", "P", "B", "P", "B", "P", "B", "P", "B", "P", "B", "P", "B", "P", "B", "P", "B", "P", "B", "P", "B", "P", "B", "P", "B", "P", "B", "P", "B", "P", "B", "P", "B", "P", "B", "P", "B", "B", "B", "B", "P", "P", "P", "P", "P", "B", "B", "P", "P", "P", "B", "B", "B", "P", "P", "Be", "Be", "Be", "Be", "P", "Be", "Be", "Be", "Be", "Be", "Be", "Be", "Be", "Be", "Be", "Be", "Be", "Be", "Be", "Be", "Be", "Be", "Be", "Be", "Be", "Be", "Be", "Be", "Be", "Be", "Be", "Be", "Be", "Be", "Be", "Be", "Be", "Be", "Be", "Be", "Be", "Be", "Be", "Be", "Be", "Be", "Be", "Be", "Be", "Be", "Be", "Be", "Be", "Be", "Be", "Be", "Be", "Be", "Be", "Be", "Be", "Be", "Be", "Be", "Be", "Be", "Be", "Be", "Be", "Be", "Be", "Be", "Be", "Be", "Be", "Be", "Be", "Be", "Be", "Be", "Be", "Be", "Be"], "cartesian_positions_angstrom": [[-6.005, -0.585, -14.45], [-4.917, -2.649, -14.461], [-3.787, -4.571, -14.352], [-2.753, -6.547, -14.271], [-8.068, -4.046, -14.192], [-6.987, 1.535, -14.133], [-1.697, -1.07, -14.147], [-2.767, 0.912, -14.154], [-7.097, -6.135, -13.908], [-3.865, -8.251, -13.786], [-4.919, 1.038, -13.787], [-4.825, -6.318, -13.712], [-3.996, -0.896, -13.621], [-8.025, -0.319, -13.605], [-5.839, -4.369, -13.563], [-2.843, -2.818, -13.545], [-6.922, -2.317, -13.562], [-6.163, 3.61, -13.142], [-4.866, -2.603, -12.445], [-8.796, -2.971, -12.409], [-6.03, -0.312, -12.382], [-3.432, -5.31, -12.353], [-7.501, -4.787, -12.15], [-1.769, -0.076, -12.136], [-1.174, -2.169, -12.125], [-3.819, 0.619, -12.116], [-5.174, 2.237, -12.036], [-5.824, -6.0, -11.803], [-3.224, -1.548, -11.659], [-7.821, -1.165, -11.494], [-6.397, 4.452, -10.805], [-5.003, -7.659, -10.556], [-7.89, -3.238, -10.518], [-4.7, -3.416, -10.491], [-6.358, -4.504, -10.496], [-3.104, -4.589, -10.48], [-1.583, -3.354, -10.389], [-6.478, -0.064, -10.401], [-3.197, 0.031, -10.386], [-4.904, 1.063, -10.328], [-6.416, 3.418, -8.873], [-4.78, -2.277, -8.842], [-6.422, -5.616, -8.848], [-3.187, -5.656, -8.842], [-3.182, -1.133, -8.828], [-4.806, -6.749, -8.805], [-6.407, -1.164, -8.809], [-1.583, -2.256, -8.779], [-4.813, 2.294, -8.788], [-8.021, -2.266, -8.767], [-3.21, -9.064, -7.241], [-4.804, -7.921, -7.232], [-4.798, -3.4, -7.225], [-3.195, -4.532, -7.218], [-3.2, 0.013, -7.218], [-6.413, -4.523, -7.215], [-6.394, -0.002, -7.212], [-1.593, -3.4, -7.203], [-8.02, -3.412, -7.206], [-4.8, 1.145, -7.201], [-4.801, -2.267, -5.614], [-6.406, -5.662, -5.615], [-4.807, 2.274, -5.602], [-6.404, -1.135, -5.611], [-1.598, -2.268, -5.603], [-3.203, -5.665, -5.614], [-4.805, -6.797, -5.614], [-3.199, -1.132, -5.617], [-8.011, -2.265, -5.609], [-6.412, 3.404, -5.621], [-3.205, 0.0, -4.006], [-4.807, -3.399, -4.006], [-6.409, -4.532, -4.006], [-4.807, 1.133, -4.006], [0.0, 0.0, -4.006], [-1.602, -3.399, -4.006], [-3.205, -4.532, -4.006], [-1.602, 1.133, -4.006], [-6.409, 0.0, -4.006], [-8.012, -3.399, -4.006], [-4.807, -6.798, -2.403], [-3.205, -1.133, -2.403], [-4.807, -2.266, -2.403], [-6.409, -5.665, -2.403], [-8.012, -2.266, -2.403], [-6.409, 3.399, -2.403], [-1.602, -2.266, -2.403], [-3.205, -5.665, -2.403], [-4.807, 2.266, -2.403], [-6.409, -1.133, -2.403], [-3.205, -4.532, -0.801], [-1.602, 1.133, -0.801], [-3.205, 0.0, -0.801], [-4.807, -3.399, -0.801], [-6.409, 0.0, -0.801], [-8.012, -3.399, -0.801], [0.0, 0.0, -0.801], [-1.602, -3.399, -0.801], [-6.409, -4.532, -0.801], [-4.807, 1.133, -0.801], [-1.602, -2.266, 0.801], [-3.205, -5.665, 0.801], [-4.807, -6.798, 0.801], [-3.205, -1.133, 0.801], [-4.807, 2.266, 0.801], [-6.409, -1.133, 0.801], [-8.012, -2.266, 0.801], [-6.409, 3.399, 0.801], [-4.807, -2.266, 0.801], [-6.409, -5.665, 0.801], [0.0, 0.0, 2.403], [-1.602, -3.399, 2.403], [-3.205, -4.532, 2.403], [-1.602, 1.133, 2.403], [-6.409, -4.532, 2.403], [-4.807, 1.133, 2.403], [-6.409, 0.0, 2.403], [-8.012, -3.399, 2.403], [-3.205, 0.0, 2.403], [-4.807, -3.399, 2.403], [-8.012, -2.266, 4.006], [-6.409, 3.399, 4.006], [-1.602, -2.266, 4.006], [-3.205, -5.665, 4.006], [-4.807, -2.266, 4.006], [-6.409, -5.665, 4.006], [-4.807, 2.266, 4.006], [-6.409, -1.133, 4.006], [-4.807, -6.798, 4.006], [-3.205, -1.133, 4.006], [-6.418, -0.006, 5.631], [-8.02, -3.408, 5.614], [-0.019, -0.009, 5.609], [-1.605, -3.389, 5.645], [-3.213, 0.004, 5.597], [-4.791, -3.396, 5.607], [-6.4, -4.527, 5.615], [-4.821, 1.127, 5.606], [-3.192, -4.526, 5.608], [-1.606, 1.127, 5.587], [-4.771, -6.804, 7.152], [-4.842, 2.299, 7.161], [-4.807, -2.265, 7.202], [-8.003, -2.275, 7.207], [-3.197, -5.667, 7.207], [-6.392, -5.685, 7.212], [-6.442, 3.402, 7.234], [-3.216, -1.082, 7.231], [-6.408, -1.157, 7.246], [-1.644, -2.253, 7.273], [-3.126, 0.219, 8.738], [-4.877, -3.425, 8.81], [-4.679, -7.837, 8.824], [-7.981, -3.414, 8.828], [-6.367, 4.492, 8.853], [-6.428, -4.626, 8.864], [-3.288, -4.62, 8.862], [-4.733, 1.369, 8.888], [-1.752, -3.396, 9.0], [-6.428, -0.05, 9.058], [-4.927, 3.379, 9.878], [-4.319, -6.114, 10.06], [-5.241, -1.853, 10.297], [-3.342, -0.757, 10.375], [-3.246, -2.886, 10.494], [-2.563, -5.125, 10.676], [-0.519, -0.513, 10.716], [-7.634, -2.628, 10.758], [-5.167, 0.332, 10.814], [-6.285, -5.14, 10.834], [-7.599, 0.995, 11.869], [-6.566, -1.022, 11.884], [-3.217, -7.06, 11.974], [-8.467, -4.55, 11.999], [-4.401, 2.512, 12.021], [-4.386, -5.048, 12.018], [-2.207, -1.481, 12.036], [-5.567, -3.076, 12.069], [-3.364, 0.49, 12.096], [-5.429, -6.818, 12.546], [-6.534, 2.808, 12.624], [-3.297, -3.315, 12.667], [-4.462, -1.302, 12.685], [-1.122, 0.269, 12.707], [-2.201, -5.298, 12.749], [-5.528, 0.774, 12.787], [-7.587, -2.786, 12.855], [-6.464, -4.842, 12.86], [-3.843, -6.077, 13.97], [-1.694, -2.559, 13.975], [-2.792, -0.529, 13.972], [-8.132, -5.551, 14.005], [-3.834, 1.517, 14.0], [-4.892, -4.029, 14.026], [-7.058, -0.041, 14.04], [-9.174, -3.545, 14.052], [-5.995, -2.032, 14.065], [-7.033, -3.806, 14.704], [-6.002, 1.742, 14.65], [-5.948, -5.82, 14.684], [-4.934, -0.26, 14.67], [-4.895, -7.834, 14.647], [-8.127, -1.771, 14.705], [-3.858, -2.28, 14.668], [-0.657, -0.772, 14.642], [-2.775, -4.29, 14.658], [-5.434, -3.047, 16.019], [-4.387, 2.495, 15.958], [-4.359, -5.056, 15.992], [-3.31, 0.486, 15.946], [-3.311, -7.06, 15.994], [-6.52, -1.034, 16.023], [-2.26, -1.53, 15.956], [-8.651, -4.562, 15.973], [-7.594, 0.981, 15.994], [-6.492, -4.823, 16.64], [-5.463, 0.731, 16.631], [-5.425, -6.822, 16.612], [-4.392, -1.277, 16.639], [-1.177, 0.234, 16.595], [-7.574, -2.796, 16.645], [-3.314, -3.288, 16.625], [-6.545, 2.751, 16.592], [-2.236, -5.303, 16.679], [-4.892, -4.052, 17.975], [-3.818, 1.478, 17.876], [-3.836, -6.059, 17.956], [-2.769, -0.517, 17.903], [-9.197, -3.529, 17.934], [-6.002, -2.032, 18.029], [-1.722, -2.557, 17.95], [-8.13, -5.577, 17.881], [-7.059, -0.023, 17.994], [-5.955, -5.832, 18.588], [-4.926, -0.223, 18.584], [-4.886, -7.819, 18.592], [-3.876, -2.25, 18.566], [-0.658, -0.788, 18.545], [-7.039, -3.848, 18.553], [-2.756, -4.344, 18.664], [-6.007, 1.742, 18.522], [-8.103, -1.793, 18.614]]}, "structure_relaxed_in_r2scan": {"lattice_angstrom": [[-6.409, 4.532, 0.0], [-3.205, -9.064, 0.0], [0.467, 5.071, 34.151]], "species": ["Be", "Be", "Be", "Be", "Be", "Be", "Be", "Be", "Be", "Be", "Be", "Be", "Be", "Be", "Be", "Be", "Be", "Be", "Be", "Be", "Be", "Be", "Be", "Be", "Be", "Be", "Be", "Be", "Be", "Be", "Be", "P", "P", "P", "B", "B", "P", "B", "B", "P", "P", "B", "P", "P", "P", "B", "P", "B", "B", "B", "B", "P", "P", "B", "B", "B", "B", "P", "P", "P", "B", "P", "B", "P", "B", "P", "B", "P", "B", "P", "B", "P", "B", "P", "B", "P", "B", "P", "B", "P", "B", "P", "B", "P", "B", "P", "B", "P", "B", "P", "B", "P", "B", "P", "B", "P", "B", "P", "B", "P", "B", "P", "B", "P", "B", "P", "B", "P", "B", "P", "B", "P", "B", "P", "B", "P", "B", "P", "B", "P", "B", "P", "B", "P", "B", "P", "B", "P", "B", "P", "B", "P", "B", "P", "B", "P", "B", "P", "B", "P", "B", "B", "B", "B", "P", "P", "P", "P", "P", "B", "B", "P", "P", "P", "B", "B", "B", "P", "P", "Be", "Be", "Be", "Be", "P", "Be", "Be", "Be", "Be", "Be", "Be", "Be", "Be", "Be", "Be", "Be", "Be", "Be", "Be", "Be", "Be", "Be", "Be", "Be", "Be", "Be", "Be", "Be", "Be", "Be", "Be", "Be", "Be", "Be", "Be", "Be", "Be", "Be", "Be", "Be", "Be", "Be", "Be", "Be", "Be", "Be", "Be", "Be", "Be", "Be", "Be", "Be", "Be", "Be", "Be", "Be", "Be", "Be", "Be", "Be", "Be", "Be", "Be", "Be", "Be", "Be", "Be", "Be", "Be", "Be", "Be", "Be", "Be", "Be", "Be", "Be", "Be", "Be", "Be", "Be", "Be", "Be", "Be"], "cartesian_positions_angstrom": [[-5.956, -0.631, -14.448], [-4.855, -2.672, -14.457], [-3.764, -4.578, -14.283], [-2.724, -6.534, -14.21], [-8.048, -4.072, -14.165], [-6.854, 1.529, -13.983], [-1.638, -1.088, -14.118], [-2.712, 0.881, -14.146], [-7.091, -6.182, -13.866], [-3.845, -8.213, -13.77], [-4.819, 0.973, -13.844], [-4.831, -6.316, -13.695], [-3.919, -0.914, -13.632], [-7.992, -0.315, -13.597], [-5.828, -4.368, -13.546], [-2.8, -2.807, -13.53], [-6.89, -2.328, -13.556], [-6.197, 3.745, -12.974], [-4.843, -2.542, -12.44], [-8.722, -3.058, -12.396], [-6.059, -0.197, -12.408], [-3.368, -5.428, -12.33], [-7.483, -4.87, -12.126], [-1.745, -0.041, -12.151], [-1.142, -2.141, -12.094], [-3.804, 0.638, -12.138], [-5.267, 2.131, -12.172], [-5.748, -5.986, -11.75], [-3.144, -1.532, -11.681], [-7.766, -1.227, -11.5], [-6.454, 4.552, -10.714], [-5.01, -7.648, -10.501], [-7.89, -3.264, -10.463], [-4.742, -3.439, -10.496], [-6.382, -4.537, -10.477], [-3.132, -4.593, -10.492], [-1.592, -3.376, -10.385], [-6.477, -0.066, -10.406], [-3.205, 0.04, -10.405], [-4.918, 1.075, -10.361], [-6.436, 3.414, -8.865], [-4.794, -2.291, -8.858], [-6.432, -5.625, -8.826], [-3.193, -5.653, -8.837], [-3.2, -1.143, -8.835], [-4.819, -6.743, -8.77], [-6.411, -1.166, -8.81], [-1.607, -2.27, -8.785], [-4.822, 2.289, -8.803], [-8.022, -2.261, -8.758], [-3.216, -9.069, -7.231], [-4.81, -7.925, -7.217], [-4.804, -3.4, -7.229], [-3.203, -4.532, -7.217], [-3.21, 0.009, -7.228], [-6.421, -4.52, -7.209], [-6.403, -0.005, -7.216], [-1.603, -3.402, -7.201], [-8.028, -3.41, -7.197], [-4.808, 1.14, -7.213], [-4.806, -2.268, -5.618], [-6.41, -5.664, -5.612], [-4.81, 2.27, -5.608], [-6.408, -1.135, -5.611], [-1.603, -2.269, -5.604], [-3.208, -5.665, -5.612], [-4.81, -6.799, -5.608], [-3.206, -1.134, -5.618], [-8.017, -2.264, -5.605], [-6.415, 3.401, -5.616], [-3.205, 0.0, -4.006], [-4.807, -3.399, -4.006], [-6.409, -4.532, -4.006], [-4.807, 1.133, -4.006], [0.0, 0.0, -4.006], [-1.602, -3.399, -4.006], [-3.205, -4.532, -4.006], [-1.602, 1.133, -4.006], [-6.409, 0.0, -4.006], [-8.012, -3.399, -4.006], [-4.807, -6.798, -2.403], [-3.205, -1.133, -2.403], [-4.807, -2.266, -2.403], [-6.409, -5.665, -2.403], [-8.012, -2.266, -2.403], [-6.409, 3.399, -2.403], [-1.602, -2.266, -2.403], [-3.205, -5.665, -2.403], [-4.807, 2.266, -2.403], [-6.409, -1.133, -2.403], [-3.205, -4.532, -0.801], [-1.602, 1.133, -0.801], [-3.205, 0.0, -0.801], [-4.807, -3.399, -0.801], [-6.409, 0.0, -0.801], [-8.012, -3.399, -0.801], [0.0, 0.0, -0.801], [-1.602, -3.399, -0.801], [-6.409, -4.532, -0.801], [-4.807, 1.133, -0.801], [-1.602, -2.266, 0.801], [-3.205, -5.665, 0.801], [-4.807, -6.798, 0.801], [-3.205, -1.133, 0.801], [-4.807, 2.266, 0.801], [-6.409, -1.133, 0.801], [-8.012, -2.266, 0.801], [-6.409, 3.399, 0.801], [-4.807, -2.266, 0.801], [-6.409, -5.665, 0.801], [0.0, 0.0, 2.403], [-1.602, -3.399, 2.403], [-3.205, -4.532, 2.403], [-1.602, 1.133, 2.403], [-6.409, -4.532, 2.403], [-4.807, 1.133, 2.403], [-6.409, 0.0, 2.403], [-8.012, -3.399, 2.403], [-3.205, 0.0, 2.403], [-4.807, -3.399, 2.403], [-8.012, -2.266, 4.006], [-6.409, 3.399, 4.006], [-1.602, -2.266, 4.006], [-3.205, -5.665, 4.006], [-4.807, -2.266, 4.006], [-6.409, -5.665, 4.006], [-4.807, 2.266, 4.006], [-6.409, -1.133, 4.006], [-4.807, -6.798, 4.006], [-3.205, -1.133, 4.006], [-6.414, -0.005, 5.631], [-8.012, -3.403, 5.614], [-0.008, -0.002, 5.604], [-1.602, -3.387, 5.636], [-3.208, 0.007, 5.596], [-4.788, -3.393, 5.608], [-6.397, -4.526, 5.618], [-4.817, 1.126, 5.601], [-3.19, -4.524, 5.61], [-1.599, 1.128, 5.584], [-4.76, -6.798, 7.147], [-4.836, 2.298, 7.153], [-4.797, -2.265, 7.209], [-7.999, -2.271, 7.211], [-3.194, -5.658, 7.206], [-6.391, -5.683, 7.218], [-6.431, 3.407, 7.224], [-3.204, -1.075, 7.228], [-6.395, -1.151, 7.249], [-1.631, -2.242, 7.258], [-3.118, 0.242, 8.731], [-4.883, -3.426, 8.807], [-4.677, -7.824, 8.82], [-7.982, -3.408, 8.822], [-6.36, 4.499, 8.846], [-6.432, -4.623, 8.873], [-3.286, -4.599, 8.867], [-4.729, 1.378, 8.888], [-1.72, -3.383, 8.951], [-6.401, -0.029, 9.049], [-4.923, 3.39, 9.858], [-4.295, -6.095, 10.032], [-5.206, -1.874, 10.297], [-3.332, -0.761, 10.342], [-3.162, -2.876, 10.433], [-2.576, -5.098, 10.667], [-0.517, -0.429, 10.713], [-7.743, -2.56, 10.745], [-5.124, 0.282, 10.835], [-6.28, -5.158, 10.827], [-7.608, 1.004, 11.874], [-6.559, -1.026, 11.844], [-3.268, -7.068, 11.96], [-8.457, -4.556, 11.99], [-4.409, 2.492, 12.008], [-4.406, -5.085, 12.022], [-2.212, -1.47, 12.031], [-5.56, -3.085, 12.068], [-3.356, 0.468, 12.118], [-5.455, -6.832, 12.556], [-6.54, 2.807, 12.621], [-3.303, -3.328, 12.611], [-4.48, -1.285, 12.691], [-1.146, 0.268, 12.697], [-2.214, -5.327, 12.717], [-5.535, 0.755, 12.777], [-7.567, -2.783, 12.843], [-6.48, -4.861, 12.856], [-3.854, -6.108, 13.966], [-1.717, -2.565, 13.981], [-2.795, -0.542, 13.985], [-8.138, -5.561, 14.012], [-3.844, 1.509, 14.013], [-4.905, -4.05, 14.031], [-7.066, -0.058, 14.023], [-9.179, -3.564, 14.048], [-5.985, -2.057, 14.073], [-7.032, -3.819, 14.692], [-6.018, 1.737, 14.635], [-5.954, -5.836, 14.681], [-4.943, -0.272, 14.678], [-4.91, -7.848, 14.672], [-8.123, -1.792, 14.709], [-3.872, -2.285, 14.663], [-0.659, -0.787, 14.63], [-2.775, -4.311, 14.633], [-5.44, -3.062, 16.008], [-4.392, 2.476, 15.956], [-4.354, -5.076, 15.98], [-3.318, 0.472, 15.962], [-3.307, -7.078, 15.997], [-6.526, -1.048, 16.04], [-2.268, -1.534, 15.954], [-8.66, -4.574, 15.956], [-7.608, 0.971, 15.995], [-6.494, -4.835, 16.634], [-5.469, 0.719, 16.632], [-5.427, -6.842, 16.633], [-4.403, -1.286, 16.656], [-1.184, 0.223, 16.598], [-7.578, -2.816, 16.645], [-3.321, -3.292, 16.631], [-6.551, 2.738, 16.6], [-2.232, -5.328, 16.678], [-4.882, -4.063, 17.973], [-3.828, 1.464, 17.881], [-3.823, -6.066, 17.982], [-2.774, -0.517, 17.91], [-9.194, -3.56, 17.928], [-6.003, -2.051, 18.062], [-1.743, -2.561, 17.969], [-8.132, -5.604, 17.866], [-7.073, -0.034, 18.029], [-5.959, -5.829, 18.576], [-4.928, -0.231, 18.598], [-4.901, -7.81, 18.619], [-3.876, -2.243, 18.572], [-0.663, -0.798, 18.553], [-7.038, -3.892, 18.525], [-2.764, -4.356, 18.683], [-6.018, 1.742, 18.537], [-8.109, -1.821, 18.61]]}}], "notes_on_the_results": {"notes": ["in cell 2 the two interfaces together are rich in the semiconductor's anions, as the search could choose among a face's endings and add atoms; a real contact with fewer to draw on could have another barrier", "at hole barriers under 0.37 eV the Fermi level is inside r²SCAN's own valence band, whose holes may hold the barrier up", "the search could add or remove atoms at the chemical potentials given, as if from a reservoir, and the interface energy includes what that gained; had the two crystals been their only source, with pure elements left over, the same cells would give 2.36 J/m², or less if those elements reacted in turn"]}, "run_times": ["structure search with the learned potential PET-MAD, 5 runs (206 to 272 atoms): 1,302 to 2,093 s each on 16 vCPUs (AMD EPYC, Intel Xeon).", "r²SCAN relaxation in our DFT code, 2 runs (206 to 242 atoms): 111 to 165 s each on 16 vCPUs (AMD EPYC, Intel Xeon).", "r²SCAN single point in our DFT code (206 atoms): 1,314 s on 16 vCPUs (Intel Xeon).", "r²SCAN single point in our DFT code (242 atoms): 164 s on 16 vCPUs (AMD EPYC)."]}